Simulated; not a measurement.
{"formula": "CaAuZn2Ga", "space_group": "Imm2", "property": "relaxed structure and formation energy", "method": {"name": "r²SCAN", "program": "dft", "known_error": "On alloys and other crystals with few anions or none in our tests, it missed measured formation enthalpies by 0.05 eV per atom and volumes by 1.5% on average. Its competing phases and elements may have used any of our builds. Put on one zero, their energies agreed within 0.13 meV per atom in nine of ten, but about one magnetic run in fifty ended in another state."}, "notes": ["A learned potential took the relaxation's first steps, and DFT finished it. No distortion of lower symmetry was looked for, except any that an order of spins or orbitals brings, so the crystal may be unstable against one.", "The values with spin–orbit coupling rest on a further run, with no atom moved. All the others leave it out.", "The hull is built from a list of measured and predicted phases of these elements, in the same method. Most of those were relaxed by a learned potential and then loosely by DFT, which in a few left the potential's cell as it was.", "In our tests the cohesive energies of 22 transition metals missed by 0.4 eV per atom on average, and a compound carries its elements' errors in proportion.", "The states at the Fermi level are averaged over about 0.1 eV.", "A label such as Zn1 counts that element's sites, in the structure's order.", "The formation energy is relative to fcc Ca, fcc Au, hcp Zn and α-Ga.", "Our list of phases has no other structure of this formula, so none was compared."], "structure": {"cell": {"a": 4.164, "b": 4.165, "c": 11.176}, "sites": [["Ca", "2a", 0, 0, 0], ["Au", "2a", 0, 0, 0.3901], ["Zn", "2a", 0, 0, 0.6169], ["Zn", "2b", 0, 0.5, 0.2459], ["Ga", "2b", 0, 0.5, 0.7474]], "relaxed_in": "r²SCAN", "before_relaxation": {"source": "a calculated one from the Alexandria database", "space_group": "Imm2", "cell": {"a": 4.022, "b": 4.295, "c": 11.612}, "sites": [["Ca", "2a", 0, 0, 0], ["Au", "2a", 0, 0, 0.3928], ["Zn", "2a", 0, 0, 0.6143], ["Zn", "2b", 0, 0.5, 0.2553], ["Ga", "2b", 0, 0.5, 0.7405]]}}, "values": {"formation_energy_eV_per_atom": -0.455, "energy_above_hull_meV_per_atom": 49, "cohesive_energy_eV_per_atom": 2.71, "band_gap_eV": 0.0, "states_at_fermi_level_per_eV_per_atom": 0.43, "unenhanced_sommerfeld_coefficient_mJ_per_K2_per_mol_of_atoms": 1.02, "density_g_per_cm3": 7.49, "volume_Å3_per_atom": 19.39, "magnetic_order": "none", "formation_energy_with_spin_orbit_eV_per_atom": -0.464, "band_gap_with_spin_orbit_eV": 0.0, "states_at_fermi_level_with_spin_orbit_per_eV_per_atom": 0.44, "dimensions_of_bonding": 3, "is_polar": true, "nearest_neighbours_Å": {"Au–Zn": 2.53, "Zn–Zn": 2.53, "Zn–Ga": 2.54, "Ca–Au": 3.19}, "neighbours": {"Ca": "4 Au at 3.19 Å, 8 Zn (4 at 3.22, 2 at 3.45 and 2 at 3.52 Å) and 4 Ga (2 at 3.46 and 2 at 3.51 Å)", "Au": "3 Zn (1 at 2.53 and 2 at 2.63 Å), 2 Ga at 2.62 Å and 4 Ca at 3.19 Å", "Zn1": "2 Zn at 2.53 Å, 1 Au at 2.53 Å, 2 Ga at 2.54 Å and 4 Ca at 3.22 Å", "Zn2": "2 Zn at 2.53 Å, 2 Au at 2.63 Å, 4 Ga at 2.95 Å and 4 Ca (2 at 3.45 and 2 at 3.52 Å) [distorted cuboctahedron]", "Ga": "6 Zn (2 at 2.54 and 4 at 2.95 Å), 2 Au at 2.62 Å and 4 Ca (2 at 3.46 and 2 at 3.51 Å) [distorted cuboctahedron]"}, "lowest_mixture_of_other_formulas": [{"formula": "CaAuGa", "space_group": "Imm2", "share_of_atoms": 0.385, "formation_energy_eV_per_atom": -0.776, "structure_is_by_analogy": true}, {"formula": "Ca4Zn51", "space_group": "R-3", "share_of_atoms": 0.328, "formation_energy_eV_per_atom": -0.196, "structure_is_from": "the Materials Project"}, {"formula": "CaAu2Zn4", "space_group": "P4_2/mnm", "share_of_atoms": 0.167, "formation_energy_eV_per_atom": -0.439, "structure_is_from": "Alexandria"}, {"formula": "CaAuGa3", "space_group": "Cmcm", "share_of_atoms": 0.119, "formation_energy_eV_per_atom": -0.56, "structure_is_by_analogy": true}], "energy_above_that_mixture_meV_per_atom": 49}, "notes_on_the_results": {"notes": ["The CaAuGa in the mixture lies 7 meV per atom below a measured form, which is in space group Pnma (COD 1510615).", "No lower state came from starting with parallel spins."]}, "run_times": {"relaxation_and_ground_state": ["The learned potential PET-MAD, first guess at the structure, which DFT may not use (5 atoms): 11 s on 4 vCPUs (AMD EPYC).", "r²SCAN single point, 5 runs (5 atoms): from 7 s (432 k-points, light settings) to 14 s (864 k-points) on 4 vCPUs (AMD EPYC), summing to 55 s.", "r²SCAN relaxation (5 atoms, 392 k-points, 7 steps): 22 s on 4 vCPUs (AMD EPYC).", "r²SCAN relaxation (5 atoms, 864 k-points, 5 steps): 12 s on 16 vCPUs (AMD EPYC).", "r²SCAN single point with band energies (5 atoms, 480 k-points, bands at 331 k-points): 18 s on 4 vCPUs (AMD EPYC).", "r²SCAN single point with density of states (5 atoms, 243 k-points, 1,944-point k-mesh for the density of states): 16 s on 4 vCPUs (AMD EPYC).", "r²SCAN+SOC single point with density of states (5 atoms, 243 k-points, 1,944-point k-mesh for the density of states): 34 s on 16 vCPUs (AMD EPYC).", "Together these used 20 vCPU-minutes."]}}